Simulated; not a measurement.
{"formula": "LaYb3S6", "space_group": "P2_1/m", "property": "a calculation that gave no result", "of": {"calculation": "small strains"}, "method": {"name": "small strains, for the crystal as relaxed in r²SCAN+rVV10", "program": "The DFT code for the ground state"}, "notes": ["The remaining notes are on the crystal's structure and ground state.", "r²SCAN binds trivalent Yb too weakly, by about 0.6 eV for each Yb atom beyond its usual error, and divalent YbCl₂ by 0.4, in our tests against measurement. It also puts Yb's filled 4f levels too high, which narrows the gap of a compound of divalent Yb or closes it.", "r²SCAN+rVV10 can give a metal moments that are too large, or that the real one lacks, and can choose the wrong order."], "caution": "The crystal's structure or ground state is in some doubt; see the notes after the results.", "structure": {"cell": {"a": 11.234, "b": 3.984, "c": 10.858, "beta": 108.52}, "sites": [["La", "2e", 0.1991, 0.25, 0.0549], ["Yb", "2e", 0.0005, 0.25, 0.6836], ["Yb", "2e", 0.3345, 0.25, 0.4503], ["Yb", "2e", 0.5866, 0.25, 0.1615], ["S", "2e", 0.1075, 0.25, 0.4759], ["S", "2e", 0.2531, 0.25, 0.8009], ["S", "2e", 0.5515, 0.25, 0.3909], ["S", "2e", 0.5928, 0.25, 0.9173], ["S", "2e", 0.768, 0.25, 0.7266], ["S", "2e", 0.9609, 0.25, 0.1194]], "relaxed_in": "r²SCAN+rVV10", "starting_structure": "a calculated one from the Materials Project"}, "ground_state": {"method": "r²SCAN+rVV10", "program": "dft", "energy_above_hull_meV_per_atom": 56, "magnetic_order": "antiferromagnetic"}, "notes_on_the_results": {"notes": ["A strained cell's electrons did not reach self-consistency.", "The remaining notes are on the crystal's structure and ground state.", "The crystal's relaxation moved far from the starting structure.", "With an open 4f shell on Yb, the crystal may really have a gap: in our tests r²SCAN left none in NaYbS₂, to which HSE06 gave 2.2 eV."]}, "run_times": {"this_calculation": ["r²SCAN+rVV10 relaxation in a fixed cell for the elastic constants, with its SCF unconverged, 11 runs (40 atoms, 120 k-points, spin-polarised): from 26 min to 2.6 h on 16 vCPUs (Intel Xeon), summing to 12 h.", "r²SCAN+rVV10 relaxation in a fixed cell for the elastic constants, 2 runs (40 atoms, 120 k-points, spin-polarised, 6 steps): 57 min to 2.9 h each on 16 vCPUs (Intel Xeon).", "Together these used 250 vCPU-hours."]}}